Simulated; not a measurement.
{"formula": "Mg7In4Sn", "space_group": "P-3m1", "property": "Mössbauer parameters", "of": {"nucleus": "119Sn"}, "method": {"name": "r²SCAN", "program": "dft", "known_error": "In our tests its isomer shifts missed 27 measured ones by 0.12 mm/s on average, and its splittings were typically a quarter off, and too large for tin(II)."}, "notes": ["The parameters are for atoms at rest. Velocities are for the γ ray of 23.87 keV. The splitting has the sign of eQVzz, for the excited level's tabulated quadrupole moment Q of −132 mb (Stone, IAEA, INDC(NDS)-0833, 2021).", "The isomer shift is against CaSnO₃ or SnO₂, from the density at the nucleus by a straight line that is fitted to the measured shifts of 27 sites. How well it ranks similar crystals hasn't been tested.", "Spin–orbit coupling is left out, which can move the gradients at and beside In and Sn. In our tests it moved some heavy elements' by next to nothing, and Bi's in Bi₂Se₃ by over half."], "values": {"sites": {"Sn": {"isomer_shift_mm_per_s": 2.46, "quadrupole_splitting_mm_per_s": 1.66, "Vzz_1e21_V_per_m2": -20.0, "asymmetry": 0, "Vzz_axis": "along c"}}}, "structure": {"cell": {"a": 3.338, "c": 29.075}, "sites": [["Mg", "1a", 0, 0, 0], ["Mg", "2c", 0, 0, 0.2518], ["Mg", "2d", "1/3", "2/3", 0.1656], ["Mg", "2d", "1/3", "2/3", 0.4175], ["In", "2d", "1/3", "2/3", 0.6649], ["In", "2d", "1/3", "2/3", 0.9174], ["Sn", "1b", 0, 0, 0.5]], "relaxed_in": "r²SCAN", "starting_structure": "a calculated one from the Alexandria database"}, "ground_state": {"method": "r²SCAN", "program": "dft", "energy_above_hull_meV_per_atom": 87, "magnetic_order": "none"}, "notes_on_the_results": {"notes": ["By Löwdin's projections, Sn's valence shell holds 1.74 s and 3.24 p electrons, of which the p orbital along the axis of Vzz holds 1.44 electrons, and the two across it 0.90 each on average. These counts move charge from anions to cations, so they compare only between sites with like neighbours, and to about 0.03 electron. In our tests such counts followed large changes of a gradient, but not always those of about 10%. In a few test crystals an s electron was worth about +3.6 mm/s of shift, and a p electron −0.4."]}, "run_times": {"this_property": ["r²SCAN single point with electric field gradients, 2 runs (12 atoms): 8 s (441 k-points) and 14 s (900 k-points) on 16 vCPUs (AMD EPYC).", "r²SCAN single point (12 atoms, 441 k-points): 11 s on 16 vCPUs (AMD EPYC).", "Together these used 8.8 vCPU-minutes."]}}